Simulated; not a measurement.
{"formula": "FeSO4·H2O", "space_group": "C2/c", "property": "relaxed structure and ground state", "method": {"name": "PBE+U (U = 3.5 eV on Fe)", "program": "dft", "in_general": "The crystal is relaxed with density functional theory in a plane-wave PAW code, using PBE+U, with spin. That is PBE, a GGA functional, with Dudarev's U of 2.4 eV on V, 2.8 eV on Cr, 3.9 eV on Mn, 3.5 eV on Fe, 3.32 eV on Co, 6.2 eV on Ni, 4.38 eV on Mo and 6.2 eV on W. DFT starts from a learned potential's guess (PET-MAD or PET-OMat) where that lies near the starting structure, and from the starting structure too where the guess goes far. A few collinear magnetic orders are tried wherever a moment survives, and the relaxation keeps the starting symmetry unless such an order, or an order of the orbitals, lowers it. All this is at 0 K, for perfectly ordered crystals, without zero-point energy, spin–orbit coupling or long-range dispersion forces. Each U acts on the metal's d orbitals, made orthogonal to its neighbours' orbitals. The values are those that Wang et al. use (2021, Sci. Rep. 11, 15496), but we refitted V's, Cr's and Fe's to measured enthalpies, since theirs act on other orbitals and are too strong on these. With a U the d electrons can settle in several states. So where a magnetic ion's electrons have a choice of orbitals, or a magnet has little or no gap, the DFT code searches for the lowest state within the cell. Where its orbitals have less symmetry than the crystal, the atoms are free to follow.", "caveats": ["The reference energies of O₂, F₂, Cl₂ and each metal with a U, and most values of U, were fitted to measured formation enthalpies, which may have included this crystal's."]}, "caution": "Some of these results are doubtful; see the notes after them.", "values": {"volume_Å3_per_atom": 10.8, "density_g_per_cm3": 2.9, "formation_energy_eV_per_atom": -1.585, "band_gap_eV": 3.69, "least_direct_gap_eV": 3.69, "magnetic_order": "antiferromagnetic", "net_spin_moment_μB_per_formula_unit": 0.0, "largest_atomic_spin_moment_μB": 3.46}, "structure": {"cell": {"a": 6.952, "b": 7.923, "c": 7.804, "beta": 115.18}, "sites": [["Fe", "4c", 0.25, 0.25, 0], ["H", "8f", 0.09, 0.0382, 0.7102], ["S", "4e", 0, 0.4177, 0.25], ["O", "4e", 0, 0.8885, 0.25], ["O", "8f", 0.0173, 0.3118, 0.1011], ["O", "8f", 0.1946, 0.4704, 0.8359]], "relaxed_in": "PBE+U (U = 3.5 eV on Fe)", "starting_structure": "a measured one from the Crystallography Open Database", "before_relaxation": {"space_group": "C2/c", "cell": {"a": 7.116, "b": 7.518, "c": 7.599, "beta": 116.31}, "sites": [["Fe", "4c", 0.25, 0.25, 0], ["H", "8f", 0.0475, 0.0166, 0.6871], ["S", "4e", 0, 0.3962, 0.25], ["O", "4e", 0, 0.8989, 0.25], ["O", "8f", 0.0289, 0.2839, 0.1058], ["O", "8f", 0.1868, 0.4918, 0.8499]]}}, "measured": ["Measured at 298 K: a = 7.116 Å, b = 7.518 Å, c = 7.599 Å and β = 116.31° (Kaduk, Acta Crystallographica B, 2002; COD 2103101). The relaxed volume is 6.8% larger. In the measured cell, the relaxed fractional coordinates put every atom but H within 0.23 Å of its measured place, and every H within 0.32 Å. A measured place of H is often rough, above all where it was found with X-rays, which hardly see H and put it too near the atom that it is bonded to."], "notes_on_the_results": {"notes": ["Relaxed FeSO₄·H₂O: space group C2/c, 18 atoms in the primitive cell, 10.80 Å³ per atom, 2.90 g/cm³", "Neighbours: Fe has 6 O (2 at 2.10, 2 at 2.14 and 2 at 2.27 Å) [FeO₆ octahedron, angles 86 to 94°]. H has 1 O at 1.00 Å, and faces 1 O at 1.77 Å (O–H···O 160°). S has 4 O (2 at 1.48 and 2 at 1.51 Å). O1 has 2 H at 1.00 Å (109° apart) and 2 Fe at 2.27 Å (Fe–O–Fe 122°). O2 has 1 S at 1.48 Å and 1 Fe at 2.14 Å (S–O–Fe 138°). O3 has 1 S at 1.51 Å and 1 Fe at 2.10 Å (S–O–Fe 131°). The shortest Fe–Fe distance is 3.97 Å.", "DFT ends in this structure both from the starting structure and from a learned potential's guess.", "Formation energy: −1.585 eV per atom, from Fe's fitted energy, H₂ molecules, orthorhombic S₈ (space group Fddd) and O₂'s fitted energy.", "Magnetism: antiferromagnetic, with no net moment. Spins are opposed in all of the Fe–Fe pairs at 3.97 Å and in all at 5.27 Å. The spins form alternating (100) layers, 3.1 Å apart. The moments within atomic spheres, whose radii are about 0.4 of each atom's shortest bond and so grow with it, are Fe ±3.46 μB.", "This is the lowest state found from ten collinear starts. On the structure relaxed from parallel spins, rougher runs with fewer k-points give the states these energies in meV per Fe, by the share of Fe–Fe pairs that are opposed: this order (all at 3.97 Å and all at 5.27 Å), −8.5; all at 3.97 Å and half at 5.27 Å, −6.4; all at 3.97 Å and none at 5.27 Å, −5.5; half at 3.97 Å and all at 5.27 Å, −5.3; parallel, 0. With the full k-points, and relaxed only where that promised a gain, this state lies 8.4 meV per Fe below parallel spins. Relaxing this order promised next to no gain, so its structure is the one to which the parallel start relaxed. The list leaves out further states, from −3.9 up.", "Occupations of the d shells' natural orbitals, out of 1 for each spin, with U = 3.5 eV on Fe: Fe, majority 1.00 × 3, 0.99 × 2 and minority 0.99, 0.11, 0.07, 0.03, 0.02.", "These electrons may settle in several states, and this is the lowest that a search found in this cell.", "Band gap (PBE+U): 3.69 eV, direct. That is in the zone of the magnetic cell, which is twice as large as the crystal's primitive cell and folds its bands."]}, "run_times": {"this_calculation": ["PBE+U single point, 17 runs: from 7 s (18 atoms, 36 k-points, spin-polarised, light settings) to 27 s (36 atoms, 18 k-points, spin-polarised, light settings) on 4 vCPUs (AMD EPYC), summing to 4.8 min.", "PBE+U single point, 6 runs (spin-polarised): from 9 s to 22 s (both of those: 36 atoms, 24 k-points, light settings) on 16 vCPUs, summing to 78 s.", "PBE+U search for the lowest filling of the orbitals, 3 runs (spin-polarised, light settings): from 9 s (36 atoms, 6 k-points) to 48 s (18 atoms, 18 k-points) on 4 vCPUs (AMD EPYC), summing to 1.8 min.", "PBE+U relaxation (18 atoms, 48 k-points, spin-polarised, 8 steps): 10 s on 16 vCPUs (AMD EPYC).", "PBE+U relaxation (18 atoms, 32 k-points, spin-polarised, 10 steps): 32 s on 4 vCPUs (AMD EPYC).", "PBE+U single point with band energies, 2 runs (36 atoms, 120 k-points, spin-polarised): 23 s (bands at 79 k-points) and 34 s (bands at 78 k-points) on 16 vCPUs (AMD EPYC).", "Together these used 67 vCPU-minutes."]}}